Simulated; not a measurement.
{"formula": "AgVTeO6", "space_group": "P-31c", "property": "band gap under pressure", "method": {"name": "r²SCAN, from cells of slightly less and more volume with the shape and atoms relaxed, at 0 K", "program": "dft", "known_error": "In our tests of r²SCAN on nine mostly stiff crystals without moments, the gap's dE/d ln V was on average 1.0 eV from the measured one and its dE/dP 7 meV per GPa, though a soft crystal's error per GPa can be many times that."}, "notes": ["The slopes leave out spin–orbit coupling, which can change them.", "The remaining notes are on the crystal's structure and ground state.", "r²SCAN puts Cu's and Ag's filled d levels too high, so such a compound's gap is typically 0.8 to 1.5 eV too narrow, and can close."], "values": {"gap_slope_with_pressure_meV_per_GPa": -47.2, "gap_slope_with_log_volume_eV": 3.09, "least_direct_gap_slope_with_log_volume_eV": 2.37, "hydrostatic_bulk_modulus_GPa": 65.5}, "structure": {"cell": {"a": 5.098, "c": 10.062}, "sites": [["Ag", "2b", 0, 0, 0], ["V", "2c", "1/3", "2/3", 0.25], ["Te", "2d", "2/3", "1/3", 0.25], ["O", "12i", 0.0067, 0.3863, 0.1445]], "relaxed_in": "r²SCAN", "starting_structure": "a calculated one from the Alexandria database"}, "ground_state": {"method": "r²SCAN", "program": "dft", "energy_above_hull_meV_per_atom": 36, "band_gap_eV": 0.16, "band_gap_with_spin_orbit_eV": 0.15, "magnetic_order": "none"}, "notes_on_the_results": {"notes": ["With 1% less and more volume (steps of 0.01 in ln V), and the shape and atoms relaxed, the pressure changes by +0.67 and −0.64 GPa, which is a bulk modulus of 65.5 GPa. Each 1% of volume changes a by 0.09% and c by 0.82%.", "The r²SCAN gap changes by −30 meV when squeezed and by +31 meV when stretched, so dE/d ln V is 3.09 eV and dE/dP is −47.2 meV per GPa.", "The least direct gap changes by −23 meV when squeezed and by +24 meV when stretched, so its dE/d ln V is 2.37 eV and its dE/dP is −36.1 meV per GPa."]}, "run_times": {"this_property": ["r²SCAN relaxation in a fixed cell, 5 runs (18 atoms, 256 k-points): from 9 s (1 step) to 13 s (2 steps) on 16 vCPUs (AMD EPYC), summing to 59 s.", "r²SCAN single point with band energies, 2 runs (18 atoms, bands at 72 k-points): 9 s (108 k-points) and 11 s (144 k-points) on 16 vCPUs (AMD EPYC).", "Together these used 21 vCPU-minutes."]}}